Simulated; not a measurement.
{"formula": "Ca2VPt3Si4", "space_group": "P-4m2", "property": "electric field gradients and quadrupole couplings", "method": {"name": "r²SCAN", "program": "dft", "known_error": "These runs use the DFT code's usual PAW data, as the ground state did."}, "notes": ["The gradients are for atoms at rest. Vzz is the tensor's principal value of largest size. A coupling is the size of eQVzz/h, for the isotope's tabulated quadrupole moment Q (Stone, IAEA, INDC(NDS)-0833, 2021). A site's number counts its element's sites in the structure's order.", "Spin–orbit coupling is left out, which can move the gradients at and beside Pt. In our tests it moved some heavy elements' by next to nothing, and Bi's in Bi₂Se₃ by over half.", "The gradients are those of the magnetic state, whose order, uneven filling of the orbitals or slight distortion can give a site a gradient or an asymmetry that the structure's symmetry forbids. Where it makes a site's atoms differ, the largest is given. An NQR line leaves out the hyperfine field of that order, which would split it.", "The remaining notes are on the crystal's structure and ground state.", "A non-collinear magnetic order, of which none was calculated, may be lower.", "r²SCAN can give a metal moments that are too large, or that the real one lacks, and can choose the wrong order."], "caution": "Some of these results are doubtful; see the notes after them.", "structure": {"cell": {"a": 4.147, "c": 10.186}, "sites": [["Ca", "2g", 0, 0.5, 0.2529], ["V", "1a", 0, 0, 0], ["Pt", "1b", 0.5, 0.5, 0], ["Pt", "2g", 0, 0.5, 0.6236], ["Si", "1c", 0.5, 0.5, 0.5], ["Si", "1d", 0, 0, 0.5], ["Si", "2g", 0, 0.5, 0.8647]], "relaxed_in": "r²SCAN", "starting_structure": "a calculated one from the Alexandria database"}, "values": {"sites": {"Ca": {"Vzz_1e21_V_per_m2": 0.83, "asymmetry": 0.16, "isotope": "43Ca", "quadrupole_coupling_size_MHz": 0.821, "highest_NQR_line_MHz": 0.175}, "V": {"Vzz_1e21_V_per_m2": 1.58, "asymmetry": 0.0, "isotope": "51V", "quadrupole_coupling_size_MHz": 1.98, "highest_NQR_line_MHz": 0.425}, "Pt1": {"Vzz_1e21_V_per_m2": 12.2, "asymmetry": 0.0, "Vzz_axis": "along c"}, "Pt2": {"Vzz_1e21_V_per_m2": -6.36, "asymmetry": 0.24, "Vzz_axis": "along c (towards a neighbouring Si)"}, "Si1": {"Vzz_1e21_V_per_m2": -2.58, "asymmetry": 0.0}, "Si2": {"Vzz_1e21_V_per_m2": -2.82, "asymmetry": 0.0}, "Si3": {"Vzz_1e21_V_per_m2": -1.85, "asymmetry": 0.76}}}, "ground_state": {"method": "r²SCAN", "program": "dft", "energy_above_hull_meV_per_atom": 43, "magnetic_order": "antiferromagnetic"}, "notes_on_the_results": {"notes": ["By Löwdin's projections in the DFT code, Pt1's d orbitals hold 8.96 electrons, and dxy + dx²−y² − (dxz + dyz)/2 − dz² is −0.07, with z along the axis of Vzz; Pt2's d orbitals hold 8.97 electrons, and dxy + dx²−y² − (dxz + dyz)/2 − dz² is −0.05, with z along the axis of Vzz. These counts move charge from anions to cations, so they compare only between sites with like neighbours, and to about 0.03 electron. A positive imbalance makes Vzz more positive, but uneven p orbitals, which aren't counted, often outweigh it.", "The gradient at Pt1 and Pt2 is what is left of large parts that cancel.", "At Ca, V, Si1, Si2 and Si3, a coarser mesh of k-points may change the gradient by up to a quarter, or by 0.04 × 10²¹ V/m² where it is small.", "We haven't compared a gradient at Pt1 and Pt2 with measurement, so the known error doesn't cover it."]}, "run_times": {"this_property": ["r²SCAN single point with electric field gradients (20 atoms, 512 k-points, spin-polarised): 84 s on 16 vCPUs (Intel Xeon).", "r²SCAN single point with electric field gradients on a coarser k-mesh as a check (20 atoms, 294 k-points, spin-polarised): 3.1 min on 4 vCPUs (Intel Xeon).", "r²SCAN single point (20 atoms, 294 k-points, spin-polarised): 1.7 min on 16 vCPUs (AMD EPYC).", "Together these used 62 vCPU-minutes."]}}